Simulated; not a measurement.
{"formula": "Y3Pd7As4", "space_group": "C2/m", "property": "relaxed structure and formation energy", "method": {"name": "r²SCAN", "program": "dft", "known_error": "On compounds other than oxides and halides in our tests, it missed measured formation enthalpies by 0.06 eV per atom and volumes by 1.6% on average. Its competing phases and elements may have used any of our builds. Put on one zero, their energies agreed within 0.13 meV per atom in nine of ten, but about one magnetic run in fifty ended in another state."}, "notes": ["A learned potential took the relaxation's first steps, and DFT finished it. No distortion of lower symmetry was looked for, except any that an order of spins or orbitals brings, so the crystal may be unstable against one.", "The hull is built from a list of measured and predicted phases of these elements, in the same method. Most of those were relaxed by a learned potential and then loosely by DFT, which in a few left the potential's cell as it was.", "In our tests the cohesive energies of 22 transition metals missed by 0.4 eV per atom on average, and a compound carries its elements' errors in proportion.", "The states at the Fermi level are averaged over about 0.1 eV.", "A label such as Y1 counts that element's sites, in the structure's order.", "The formation energy is relative to hcp Y (ferromagnetic in r²SCAN, unlike the real metal; the moments lower that metal by about 40 meV per Y atom), fcc Pd (ferromagnetic in r²SCAN, unlike the real metal; the moments lower that metal by about 10 meV per Pd atom) and black As (not its usual form).", "Our list of phases has no other structure of this formula, so none was compared."], "structure": {"cell": {"a": 15.623, "b": 4.11, "c": 9.574, "beta": 125.91}, "sites": [["Y", "2a", 0, 0, 0], ["Y", "4i", 0.3204, 0, 0.3263], ["Pd", "2c", 0, 0, 0.5], ["Pd", "4i", 0.1662, 0, 0.4274], ["Pd", "4i", 0.3057, 0, 0.9753], ["Pd", "4i", 0.4875, 0, 0.7047], ["As", "4i", 0.1056, 0, 0.8214], ["As", "4i", 0.3417, 0, 0.7494]], "relaxed_in": "r²SCAN", "before_relaxation": {"source": "a calculated one from the Alexandria database", "space_group": "C2/m", "cell": {"a": 15.743, "b": 4.138, "c": 9.622, "beta": 125.79}, "sites": [["Y", "2a", 0, 0, 0], ["Y", "4i", 0.3211, 0, 0.3259], ["Pd", "2c", 0, 0, 0.5], ["Pd", "4i", 0.1658, 0, 0.426], ["Pd", "4i", 0.3062, 0, 0.9741], ["Pd", "4i", 0.4879, 0, 0.7067], ["As", "4i", 0.1062, 0, 0.8229], ["As", "4i", 0.3406, 0, 0.747]]}}, "values": {"formation_energy_eV_per_atom": -0.984, "energy_above_hull_meV_per_atom": 0, "cohesive_energy_eV_per_atom": 4.74, "band_gap_eV": 0.0, "states_at_fermi_level_per_eV_per_atom": 0.52, "unenhanced_sommerfeld_coefficient_mJ_per_K2_per_mol_of_atoms": 1.23, "density_g_per_cm3": 8.75, "volume_Å3_per_atom": 17.78, "magnetic_order": "none", "dimensions_of_bonding": 3, "is_polar": false, "nearest_neighbours_Å": {"Pd–As": 2.5, "Y–Pd": 2.97, "Y–As": 2.99}, "neighbours": {"Y1": "6 As (2 at 2.99 and 4 at 3.02 Å) and 6 Pd (2 at 3.32 and 4 at 3.41 Å) [YAs₆ octahedron, angles 86 to 94°]", "Y2": "10 Pd at 2.97 to 3.23 Å and 4 As (2 at 3.00 and 2 at 3.08 Å) [2 more As at 3.87 to 3.95 Å]", "Pd1": "2 As at 2.50 Å (180° apart), 6 Pd (4 at 2.92 and 2 at 3.06 Å) and 4 Y at 3.06 Å", "Pd2": "3 As (2 at 2.62 and 1 at 2.67 Å), 5 Pd (2 at 2.83, 2 at 2.96 and 1 at 3.06 Å) and 4 Y (2 at 3.04, 1 at 3.08 and 1 at 3.32 Å) [1 more As at 3.44 Å]", "Pd3": "4 As (1 at 2.53, 1 at 2.56 and 2 at 2.60 Å), 3 Pd (1 at 2.87 and 2 at 2.91 Å) and 3 Y (2 at 3.13 and 1 at 3.23 Å) [PdAs₄ tetrahedron, angles 104 to 111°]", "Pd4": "3 As (2 at 2.54 and 1 at 2.55 Å), 5 Pd (2 at 2.83, 1 at 2.87 and 2 at 2.92 Å) and 4 Y (1 at 2.97, 1 at 3.18 and 2 at 3.41 Å)", "As1": "6 Pd at 2.50 to 2.60 Å and 3 Y (1 at 2.99 and 2 at 3.08 Å)", "As2": "5 Pd at 2.53 to 2.67 Å and 4 Y (2 at 3.00 and 2 at 3.02 Å)"}, "lowest_mixture_of_other_formulas": [{"formula": "YPd4As2", "space_group": "P4_2/mnm", "share_of_atoms": 0.5, "formation_energy_eV_per_atom": -0.772, "structure_is_by_analogy": true}, {"formula": "YPdAs", "space_group": "Pnma", "share_of_atoms": 0.375, "formation_energy_eV_per_atom": -1.308, "structure_is_by_analogy": true}, {"formula": "YPd5As", "space_group": "P4/mmm", "share_of_atoms": 0.125, "formation_energy_eV_per_atom": -0.723, "structure_is_from": "Alexandria"}], "energy_above_that_mixture_meV_per_atom": -17}, "notes_on_the_results": {"notes": ["Through its 6 As, Y1 shares edges with 4 Y and 10 Pd, and corners with 8 Y (Y–As–Y 138 to 147°) and 12 Pd. Through its 4 As, Y2 shares edges with 3 Y and 5 Pd, and corners with 4 Y (Y–As–Y 138 to 147°) and 12 Pd. Through its 2 to 4 As, each Pd shares edges with 0 to 5 Y and 0 to 3 Pd, and corners with 3 to 8 Y and 8 to 13 Pd (Pd–As–Pd 66 to 154°).", "The relaxed crystal is itself among the listed phases, one from Alexandria.", "No lower state came from starting with parallel spins."]}, "run_times": {"relaxation_and_ground_state": ["The learned potential PET-MAD, first guess at the structure, which DFT may not use (14 atoms): 11 s on 4 vCPUs (Intel Xeon).", "r²SCAN single point, 5 runs (14 atoms): from 17 s (40 k-points, spin-polarised) to 43 s (400 k-points) on 4 vCPUs (Intel Xeon), summing to 2.4 min.", "r²SCAN relaxation (14 atoms, 160 k-points, 6 steps): 20 s on 16 vCPUs (Intel Xeon).", "r²SCAN single point with band energies (14 atoms, 200 k-points, bands at 258 k-points): 44 s on 4 vCPUs (Intel Xeon 6975P-C).", "Together these used 19 vCPU-minutes."]}}